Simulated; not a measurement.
{"formula": "Ti2PdAl", "space_group": "P4/mmm", "property": "plasma frequency and Fermi velocity", "method": {"name": "r²SCAN", "program": "The DFT code and BoltzTraP2 26.3.1", "known_error": "In our tests on 28 metals, its plasma frequencies missed the measured ones by 13% in the median and were mostly too high, most of all in the magnets Fe and FeSn, at 1.7 and 2.6 times the measured."}, "notes": ["BoltzTraP2 interpolated the bands from 165 irreducible k-points. The sums over the Fermi surface are at 300 K, without spin–orbit coupling. The plasma frequency is Drude's, unscreened. All electrons are taken to have one mean free path λ, which isn't calculated. Correlations that make electrons heavier are left out.", "These are the figures of the magnetic order that is given, and can change much with that order.", "The remaining notes are on the crystal's structure and ground state.", "r²SCAN can give a metal moments that are too large, or that the real one lacks, and can choose the wrong order."], "values": {"plasma_frequency_eV": 4.29, "rms_fermi_velocity_1e5_m_per_s": 4.45, "resistivity_times_mean_free_path_1e-16_ohm_m2": 12.5, "lowest_plasma_frequency_eV": 3.44, "highest_plasma_frequency_eV": 4.66, "resistivity_times_mean_free_path_along_best_axis_1e-16_ohm_m2": 10.4, "resistivity_times_mean_free_path_along_worst_axis_1e-16_ohm_m2": 20.8}, "structure": {"cell": {"a": 3.888, "c": 4.165}, "sites": [["Ti", "2e", 0, 0.5, 0.5], ["Pd", "1a", 0, 0, 0], ["Al", "1c", 0.5, 0.5, 0]], "relaxed_in": "r²SCAN", "starting_structure": "a calculated one from the Alexandria database"}, "ground_state": {"method": "r²SCAN", "program": "dft", "energy_above_hull_meV_per_atom": 6, "magnetic_order": "antiferromagnetic"}, "notes_on_the_results": {"notes": ["The plasma frequency is 4.66 eV in the ab plane and 3.44 along c, with a root mean square of 4.29. On their own k-mesh, these sums have 0.56 states per eV and atom at the Fermi level.", "The resistivity times λ is 10.4 × 10⁻¹⁶ Ω m² in the ab plane and 20.8 along c, with a harmonic mean of 12.5."]}, "run_times": {"this_property": ["r²SCAN single point with band energies, 3 runs (8 atoms, 1,728 k-points, spin-polarised): from 21 s (bands at 72 k-points) to 27 s (bands at 320 k-points) on 16 vCPUs (AMD EPYC), summing to 69 s.", "BoltzTraP2, band interpolation and Boltzmann transport, 2 runs (8 atoms, 18 bands): 5 s (72 irreducible k-points) and 6 s (165 irreducible k-points) on 4 vCPUs (AMD EPYC).", "Together these used 19 vCPU-minutes."]}}